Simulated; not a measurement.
{"formula": "Sr2Cu5Ge3", "space_group": "Ibam", "property": "electric field gradients and quadrupole couplings", "method": {"name": "r²SCAN", "program": "dft", "known_error": "In our tests on 74 crystals, 83 quadrupole couplings of various elements lay typically 10% from the measured ones, and within 25% four times in five, though small ones can be far off."}, "notes": ["The gradients are for atoms at rest. Vzz is the tensor's principal value of largest size. A coupling is the size of eQVzz/h, for the isotope's tabulated quadrupole moment Q (Stone, IAEA, INDC(NDS)-0833, 2021). A site's number counts its element's sites in the structure's order."], "caution": "Some of these results are doubtful; see the notes after them.", "structure": {"cell": {"a": 10.022, "b": 11.838, "c": 6.105}, "sites": [["Sr", "8j", 0.2445, 0.1243, 0], ["Cu", "4a", 0, 0, 0.25], ["Cu", "8g", 0, 0.2532, 0.25], ["Cu", "8j", 0.13, 0.3809, 0], ["Ge", "4b", 0.5, 0, 0.25], ["Ge", "8j", 0.1234, 0.8706, 0]], "relaxed_in": "r²SCAN", "starting_structure": "a calculated one from the Alexandria database"}, "values": {"sites": {"Sr": {"Vzz_1e21_V_per_m2": 1.75, "asymmetry": 0.69, "isotope": "87Sr", "quadrupole_coupling_size_MHz": 12.9, "highest_NQR_line_MHz": 2.06}, "Cu1": {"Vzz_1e21_V_per_m2": 0.35, "asymmetry": 0.3, "Vzz_axis": "along a", "isotope": "63Cu", "quadrupole_coupling_size_MHz": 1.86, "highest_NQR_line_MHz": 0.943}, "Cu2": {"Vzz_1e21_V_per_m2": 2.61, "asymmetry": 0.38, "Vzz_axis": "at 76° to its shortest bond (to Ge)", "isotope": "63Cu", "quadrupole_coupling_size_MHz": 13.9, "highest_NQR_line_MHz": 7.11}, "Cu3": {"Vzz_1e21_V_per_m2": 1.86, "asymmetry": 0.17, "Vzz_axis": "at 61° to its shortest bond (to Ge)", "isotope": "63Cu", "quadrupole_coupling_size_MHz": 9.89, "highest_NQR_line_MHz": 4.97}, "Ge1": {"Vzz_1e21_V_per_m2": -9.42, "asymmetry": 0.75, "isotope": "73Ge", "quadrupole_coupling_size_MHz": 44.6, "highest_NQR_line_MHz": 7.08}, "Ge2": {"Vzz_1e21_V_per_m2": 2.86, "asymmetry": 0.53, "isotope": "73Ge", "quadrupole_coupling_size_MHz": 13.6, "highest_NQR_line_MHz": 2.21}}}, "ground_state": {"method": "r²SCAN", "program": "dft", "energy_above_hull_meV_per_atom": 89, "magnetic_order": "none"}, "notes_on_the_results": {"notes": ["By Löwdin's projections, Cu1's d orbitals hold 9.70 electrons, and dxy + dx²−y² − (dxz + dyz)/2 − dz² is 0.00, with z along the axis of Vzz; Cu2's d orbitals hold 9.74 electrons, and dxy + dx²−y² − (dxz + dyz)/2 − dz² is −0.03, with z along the axis of Vzz; Cu3's d orbitals hold 9.72 electrons, and dxy + dx²−y² − (dxz + dyz)/2 − dz² is −0.02, with z along the axis of Vzz. These counts move charge from anions to cations, so they compare only between sites with like neighbours, and to about 0.03 electron. A positive imbalance makes Vzz more positive, but uneven p orbitals, which aren't counted, often outweigh it.", "At Sr, Ge1 and Ge2, a coarser mesh of k-points may change the gradient by up to a quarter, or by 0.04 × 10²¹ V/m² where it is small."]}, "run_times": {"this_property": ["r²SCAN single point with electric field gradients, 2 runs (20 atoms): 14 s (288 k-points) and 29 s (576 k-points) on 16 vCPUs (AMD EPYC).", "r²SCAN single point (20 atoms, 288 k-points): 44 s on 16 vCPUs (Intel Xeon).", "Together these used 23 vCPU-minutes."]}}